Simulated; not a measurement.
{"step": "CH4* → CH3* + H*", "face": "NiSi(111)", "about": "Part of a network of reactions for the thermal atomic layer deposition of NiSi on itself. The slab was cut from the crystal at rev-vdW-DF2's lattice (a = 5.156, b = 3.364, c = 5.600 Å), and is 8.2 Å thick, with its lowest 57% of atoms held and Ni and Si outermost. In rev-vdW-DF2 it had the lowest surface energy, by only 1 to 3%, of 39 endings of 9 low-index faces that aren't polar, each in its smallest cell, at chemical potentials midway between those of the film's equilibria with its two neighbouring solids. In rev-vdW-DF2's tests of this slab with Cl, CO and an adatom, a finer k-mesh than the energies' moved an energy of adsorption by up to 0.01 eV (0.8%), a wider cell (where the site was the same) by 0.009 eV (0.7%), and more held layers by 0.03 eV (2.3%), where the percentages are of those energies' mean size.", "method": "Plane-wave PAW DFT in our DFT code. rev-vdW-DF2 made the structures and vibrations, from starts that learned potentials proposed, and r²SCAN+rVV10, optB88-vdW and RPBE are single points on those structures. optB88-vdW is close kin to rev-vdW-DF2, so their agreement shows little, and RPBE has no dispersion, so it binds large fragments too weakly. A star marks what is adsorbed. Each fragment is alone in its cell on a clean face, where a film that grows is crowded and rough. Energies are electronic, with no zero-point energy unless they say so. The slab is Ni42Si48, with its lowest 51 atoms held, in a cell of 1.16 nm² by 25 Å, with a dipole correction. Its k-mesh is 2×2 shifted for structures and 3×3 shifted for energies, which are extrapolated from a Gaussian smearing of 0.2 eV. Each energy had a search for lower electronic states. rev-vdW-DF2's also tested for a magnet, and the other methods have spin only where it found one. Wavenumbers are with the slab held still, so by the reduced mass the stretch of a bond to one of its atoms is too low, by up to about half where that atom is much the lighter. Reactants and products are each at their lowest found, and apart, from runs that aren't among those timed here. Free molecules and solids were relaxed in rev-vdW-DF2 too, in cells and meshes of their own, and each method has one cutoff for them and the slab. Atoms count as bonded within 1.22 times the sum of their covalent radii plus 0.1 Å, and hollows of different stacking aren't told apart.", "search": "The learned potential PET-MAD began 18 scans and 40 guesses with the bonds half made, and refined the lowest, which it also tried at 24 other places. Another learned potential climbed from 32 copies of the lowest tops. DFT tried 3 of the lowest paths, and a lower one may exist. Moves between sites and conformers are taken to be faster than the step. One calculator jumped between all these structures, which is the likely cause of any warning on its trajectory's energy.", "known_errors": ["Against 15 barriers of small molecules on Ru, Rh, Ir and NiAl, derived from measurements (three are those of functionals that match molecular beams, one of them RPBE), the mean absolute error was 0.41 eV (46% of the mean size) in rev-vdW-DF2, 0.50 (55%) in r²SCAN+rVV10, 0.35 (39%) in optB88-vdW and 0.16 (18%) in RPBE. On average rev-vdW-DF2 put the 7 from the gas 0.56 eV (77%) too low, the 5 splittings on the surface 0.29 eV (31%) too low and the 3 recombinations 0.28 eV (22%) too high. In rev-vdW-DF2, 29 differences between them of over 0.2 eV (0.87 on average) were 58% off, and 86% had the right sign. So rev-vdW-DF2 missed our pass mark (0.2 eV and 25%, with differences under 50% off and 85% right in sign). RPBE met it. Trends between faces are barely tested. No measured case had a halogen, a precursor or a large ligand, or was on Mo or a silicide.", "A random 162 steps were searched again on PET-MAD alone, about three times as hard and from another seed. In rev-vdW-DF2 its top was over 0.1 eV lower (about 14% of a typical barrier) in 24, and that much higher in 11. Only 10 of the lower ones were converged saddles that lead to the products, and those were at most 0.5 eV lower.", "As a test of the program alone, VASP made r²SCAN+rVV10 single points on the same structures for 1099 steps of smaller fragments without spin. Its barriers differed from our DFT code's by a mean 0.004 eV (0.6% of their mean size), and by at most 0.03."], "outcome": "The top is a saddle that was converged on DFT's forces, with a negative curvature along its mode. DFT relaxations from its two sides gave the structures before and after it. Those could stop at 0.05 eV/Å, so either may be a shelf and no true minimum.", "top_above_the_reactants_eV": {"rev-vdW-DF2": 1.2, "r²SCAN+rVV10": 1.09, "optB88-vdW": 1.33, "RPBE": 1.43, "range": "0.34 eV, 27% of their mean size (0.24 eV without RPBE)"}, "top_above_the_free_molecule_eV": {"rev-vdW-DF2": 1.05, "r²SCAN+rVV10": 0.92, "optB88-vdW": 1.13, "RPBE": 1.5, "range": "0.58 eV, 50% of their mean size (0.21 eV without RPBE)", "signs": "agree"}, "reaction_energy_eV": {"rev-vdW-DF2": -0.91, "r²SCAN+rVV10": -1.16, "optB88-vdW": -0.9, "RPBE": -0.73, "range": "0.43 eV, 46% of their mean size (0.26 eV without RPBE)", "signs": "agree"}, "rates": {"about": "By transition-state theory, at kT/h over the highest in free energy of the top and the two sides, with no tunnelling, diffusion or count of equivalent paths. Where two fragments meet, a constant is per site, and is to be multiplied by both coverages. The adsorbate's atoms vibrate harmonically on a rigid slab, with imaginary modes and those under 50 cm⁻¹ raised to that, which understates the entropy of what is loosely bound.", "°C": [200, 300, 400], "forward": {"rev-vdW-DF2_zero_point_change_to_the_top_eV": -0.13, "rev-vdW-DF2_prefactor_over_the_top_at_300_°C_per_s": "2.3e+10", "log10_rate_constant_per_s": {"rev-vdW-DF2": [-1.1, 0.9, 2.3], "r²SCAN+rVV10": [0.2, 1.9, 3.2], "optB88-vdW": [-2.4, -0.2, 1.3], "RPBE": [-3.5, -1.1, 0.6], "range": [3.7, 3.0, 2.6], "range_without_RPBE": [2.6, 2.1, 1.9]}}, "backward": {"rev-vdW-DF2_zero_point_change_to_the_top_eV": -0.07, "rev-vdW-DF2_prefactor_over_the_top_at_300_°C_per_s": "8.0e+12", "log10_rate_constant_per_s": {"rev-vdW-DF2": [-9.0, -5.1, -2.4], "r²SCAN+rVV10": [-10.3, -6.2, -3.3], "optB88-vdW": [-10.2, -6.1, -3.2], "RPBE": [-9.4, -5.5, -2.7], "range": [1.3, 1.1, 0.9], "range_without_RPBE": [1.3, 1.1, 0.9]}}, "from_the_gas": {"about": "Of an ideal gas that is trapped at every collision, and then either leaves or takes this step, on 15 sites a nm².", "collisions_per_site_and_s_at_10_Pa": [20000.0, 18000.0, 17000.0], "log10_chance_per_collision": {"rev-vdW-DF2": [-12.2, -10.4, -9.0], "r²SCAN+rVV10": [-10.9, -9.3, -8.1], "optB88-vdW": [-13.1, -11.1, -9.6], "RPBE": [-17.0, -14.3, -12.4], "range": [6.1, 5.0, 4.3], "range_without_RPBE": [2.2, 1.8, 1.5]}}}, "in_rev-vdW-DF2": {"apart": {"CH4*": "no bond to the slab", "CH3*": "C to 1 Si", "H*": "H to 1 Si"}, "along_the_path": {"before": {"eV_against_the_top_on_the_structures_mesh": -1.23, "parting_C1–H2_Å": 1.1, "bonded": "no bond to the slab"}, "top": {"eV_against_the_top_on_the_structures_mesh": 0.0, "parting_C1–H2_Å": 1.42, "bonded": "C to 1 Si; H to 1 Si"}, "after": {"eV_against_the_top_on_the_structures_mesh": -1.53, "parting_C1–H2_Å": 2.94, "bonded": "C to 1 Si; H to 1 Ni and 1 Si"}}, "at_the_top": {"bonds_to_the_slab_Å": {"C1–Si(s)": [2.15], "H2–Si(s)": [1.71]}, "own_bonds_Å": {"C1–H3": 1.09, "C1–H4": 1.1, "C1–H5": 1.1}, "bader_charge_e": -0.3, "bader_charges_e": {"C1": -0.44, "H2": -0.07, "H3": 0.06, "H4": 0.07, "H5": 0.07}, "work_function_eV": {"clean": 4.92, "with_it": 4.44}, "largest_move_of_a_slab_atom_Å": 0.11, "wavenumbers_cm-1": "1239i 110 119 151 371 460 798 935 1128 1350 1377 1518 2912 2985 3074", "structure_Å": "C1 0.00 0.00 2.00; H2 0.40 -1.08 1.16; H3 0.92 0.32 2.50; H4 -0.71 0.83 1.87; H5 -0.52 -0.78 2.58; Si(s) 0.44 0.06 -0.10"}}, "notes": ["No barrier was sought between the gas and its adsorbed state."], "run_times": ["a search for a fragment's poses with the learned potential PET-MAD (95 atoms): 134 s on 16 vCPUs (AMD EPYC).", "a search for a step's saddles with the learned potential PET-MAD (95 atoms): 1,653 s on 16 vCPUs (AMD EPYC).", "rev-vdW-DF2 search for a saddle and its ends in our DFT code, with the learned potential PET-MAD choosing the steps (95 atoms): 1,242 s on 16 vCPUs (AMD EPYC).", "rev-vdW-DF2 relaxation of a slab in our DFT code (90 atoms): 40 s on 16 vCPUs (AMD EPYC).", "rev-vdW-DF2 single point on a slab in our DFT code, with a search for lower electronic states, 3 runs (90 to 95 atoms): 27 to 255 s each on 16 vCPUs (AMD EPYC).", "r²SCAN+rVV10 single point on a slab in our DFT code, with a search for lower electronic states, 2 runs (90 to 95 atoms): 126 to 217 s each on 16 vCPUs (AMD EPYC).", "optB88-vdW single point on a slab in our DFT code, with a search for lower electronic states, 2 runs (90 to 95 atoms): 44 to 65 s each on 16 vCPUs (AMD EPYC).", "RPBE single point on a slab in our DFT code, with a search for lower electronic states, 2 runs (90 to 95 atoms): 29 to 79 s each on 16 vCPUs (AMD EPYC).", "searches for saddles and their ends with a learned potential, and not DFT (95 atoms): 7 s on one shared H100.", "rev-vdW-DF2 force constants of an adsorbate by finite differences in our DFT code (95 atoms): 467 s on 16 vCPUs (AMD EPYC)."]}